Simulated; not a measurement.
{"formula": "MgAlF5", "space_group": "Immm", "property": "relaxed structure and formation energy", "method": {"name": "r²SCAN", "program": "dft", "known_error": "On oxides and halides in our tests, it missed measured formation enthalpies by 0.07 eV per atom and volumes by 1% on average. Its competing phases and elements may have used any of our builds. Put on one zero, their energies agreed within 0.13 meV per atom in nine of ten, but about one magnetic run in fifty ended in another state."}, "notes": ["A learned potential took the relaxation's first steps, and DFT finished it. No distortion of lower symmetry was looked for, except any that an order of spins or orbitals brings, so the crystal may be unstable against one.", "The hull is built from a list of measured and predicted phases of these elements, in the same method. Most of those were relaxed by a learned potential and then loosely by DFT, which in a few left the potential's cell as it was.", "A label such as F1 counts that element's sites, in the structure's order.", "The formation energy is relative to hcp Mg, fcc Al and F₂ molecules.", "The gap of a halide in r²SCAN is typically 25 to 35% too narrow, by our tests."], "values": {"formation_energy_eV_per_atom": -3.809, "energy_above_hull_meV_per_atom": 46, "cohesive_energy_eV_per_atom": 5.19, "band_gap_eV": 7.92, "gap_is_direct": true, "least_direct_gap_eV": 7.92, "density_g_per_cm3": 3.07, "volume_Å3_per_atom": 11.3, "magnetic_order": "none", "dimensions_of_bonding": 3, "is_polar": false, "nearest_neighbours_Å": {"Al–F": 1.76, "Mg–F": 1.89}, "neighbours": {"Mg": "6 F (2 at 1.89 and 4 at 2.15 Å, the nearest two 180° apart) [MgF₆ octahedron, uneven bonds, angles 70 to 110°]", "Al": "6 F (2 at 1.76, 2 at 1.78 and 2 at 1.82 Å) [AlF₆ octahedron]", "F1": "2 Al at 1.76 Å (180° apart)", "F2": "1 Al at 1.82 Å and 2 Mg at 2.15 Å", "F3": "1 Al at 1.78 Å and 1 Mg at 1.89 Å"}, "shortest_distances_of_other_pairs_Å": {"Mg–Mg": 3.52, "Al–Al": 3.52, "Mg–Al": 3.53}, "lowest_mixture_of_other_formulas": [{"formula": "AlF3", "space_group": "R-3c", "share_of_atoms": 0.571, "formation_energy_eV_per_atom": -3.87, "structure_is_from": "the Materials Project"}, {"formula": "MgF2", "space_group": "P4_2/mnm", "share_of_atoms": 0.429, "formation_energy_eV_per_atom": -3.835, "structure_is_from": "the Materials Project"}], "energy_above_that_mixture_meV_per_atom": 46}, "structure": {"cell": {"a": 3.515, "b": 6.126, "c": 7.347}, "sites": [["Mg", "2a", 0, 0, 0], ["Al", "2c", 0.5, 0.5, 0], ["F", "2d", 0.5, 0, 0.5], ["F", "4h", 0, 0.2979, 0.5], ["F", "4i", 0, 0, 0.2575]], "relaxed_in": "r²SCAN", "before_relaxation": {"source": "a calculated one, made by putting other elements into a structure from the Materials Project or the Crystallography Open Database and relaxing it with the learned potential PET-OMat", "space_group": "Immm", "cell": {"a": 3.563, "b": 6.231, "c": 7.441}, "sites": [["Mg", "2a", 0, 0, 0], ["Al", "2c", 0.5, 0.5, 0], ["F", "2d", 0.5, 0, 0.5], ["F", "4h", 0, 0.297, 0.5], ["F", "4i", 0, 0, 0.2579]]}}, "notes_on_the_results": {"notes": ["Through its 6 F, Mg shares edges with 2 Mg, and corners with 6 Al. Through its 6 F, Al shares corners with 6 Mg and 2 Al (Al–F–Al 180°).", "Another structure of this formula, one built by analogy in space group C2/c, lies 9 meV per atom below the crystal. That structure has a formation energy of −3.818 eV per atom and 11.0 Å³ per atom, and is listed with 14 atoms in its primitive cell. On its own mesh of k-points, that structure's gap is 8.1 eV in r²SCAN.", "No moments survive from a start with parallel spins.", "The band gap is direct, at Γ."]}, "run_times": {"relaxation_and_ground_state": ["r²SCAN single point, 2 runs (7 atoms): 4 s (144 k-points, spin-polarised) and 5 s (540 k-points) on 4 vCPUs.", "r²SCAN relaxation (7 atoms, 144 k-points, 5 steps): 4 s on 4 vCPUs (Intel Xeon 6975P-C).", "r²SCAN single point with band energies (7 atoms, 144 k-points, bands at 139 k-points): 3 s on 16 vCPUs (AMD EPYC).", "r²SCAN single point with band energies (7 atoms, 144 k-points, bands at 4 k-points): 3 s on 4 vCPUs (AMD EPYC 9R45).", "Together these used 1.9 vCPU-minutes."]}}